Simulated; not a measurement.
{"reaction": "TiCp2Br2 → TiCp2Br + Br", "what": "Loss of Br from dibromobis(cyclopentadienyl)titanium as a radical, in the gas", "ligands": {"Cp": "cyclopentadienyl"}, "about": "Each species is calculated as one uncharged molecule in vacuum, in its lowest form found, whatever its form in a real solid, liquid or vapour. Molecules are chosen to fill series, and some have never been made.", "series": ["Loss of Br from MCp2Br2 as a radical, in the gas", "Loss of X from TiCp2X2 as a radical, in the gas", "Loss of Br from TiBrₙCp₄₋ₙ as a radical, in the gas"], "method": {"program": "The DFT code, in Gaussian basis sets, with all electrons and scalar relativity (X2C).", "structures": "Shapes, conformers and spins were searched with the learned potential OrbMol-v2. The lowest few of each spin were then relaxed in PBE0-D3(BJ), which also gave the harmonic vibrations. That used x2c-TZVPPall on C and H, and the energies' basis on other atoms.", "energies": "Single points on those structures, each with a search for lower electronic states, in x2c-TZVPPall (quadruple zeta from K on) with added diffuse functions, and with no counterpoise correction. Open shells are unrestricted, and so is a singlet where that lowers it. Each species has the spin that is lowest in ωB97M-V, which is the main method. ωB97M(2) is a double hybrid. Its second-order term can fail badly for a partly filled d shell, above all in the first row.", "CCSD(T)": "On restricted Hartree–Fock orbitals, in x2c-TZVPPall, plus MP2's change on going to x2c-QZVPPall with added diffuse functions. Hf to Hg instead have cc-pwCVTZ-PP and cc-pwCVQZ-PP, with core potentials. The valence is correlated, with any shells just under it, and the rest is frozen. It isn't extrapolated to a complete basis.", "thermal_terms": "An ideal gas at 1 bar, of rigid rotors with PBE0-D3(BJ)'s unscaled harmonic vibrations. The entropy of modes under about 100 cm⁻¹ is damped by Grimme's formula. Only one conformer counts, so entropies and free energies of floppy molecules are rough. All the methods share these terms, and the spin–orbit shift.", "charges_and_bond_orders": "Intrinsic charges and spin populations come from the DFT code's own form of intrinsic atomic orbitals, and bond orders are Wiberg–Mayer indices in similar orbitals.", "spin_orbit_coupling": "Only degenerate radicals' first-order lowering is counted, from their PBE0 orbitals, or for a free atom from the DFT code's built-in PBE atom."}, "check_against_measurements": "On 30 measured transition metals' bond enthalpies (nearly all to F, Cl or methyl, and none of them to Zr or Hf), ωB97M-V is off by a mean of 18 kJ/mol (4.8%), and passes the marks that were set beforehand. Its changes between like molecules are 23% off, and 47 of the 49 clear ones have the right sign. The other methods' mean errors are PBE0-D3(BJ) 3.7%, r²SCAN-D4 6.2%, ωB97M(2) 5.3%, CCSD(T) 3.8% on 25. CCSD(T)'s leaves out 1 case with a free Cu atom or opposed spins, withheld by a rule made after this check showed that such values can be far off.", "check_of_the_search": "Of 139 random reactions that were searched again, with 2.5 times the effort and other random starts, 0 of 263 species and 2 of 32 saddles came out over 4 kJ/mol lower. The largest fall in a barrier was 41 kJ/mol (13%). The reaction enthalpies moved by a mean of 0.1 kJ/mol (0.04%). That leaves out 1 whose repeat hadn't ended.", "doubts": ["Some of these results are doubtful; see the notes after them."], "products_less_reactants": {"enthalpy_at_298_K_kJ_per_mol": {"ωB97M-V": 214.6, "PBE0-D3(BJ)": 237.5, "r²SCAN-D4": 259.9, "ωB97M(2)": 267.3, "CCSD(T)": 262.9}, "agreement": "The 5 values agree on its sign. They span 53 kJ/mol, or 25% of ωB97M-V's.", "its_parts_kJ_per_mol": {"ωB97M-V electronic energy": 234.6, "spin–orbit shift": -15.4, "PBE0-D3(BJ) zero-point energy": -6.5, "heating to 298 K": 1.9}, "PBE0-D3(BJ)_entropy_at_298_K_J_per_mol_K": 149, "ωB97M-V_Gibbs_energy_at_1_bar_kJ_per_mol": {"298 K": 170, "500 K": 140, "700 K": 109}, "D3(BJ)_dispersion's_part_of_PBE0's_value_kJ_per_mol": 19.0}, "the_broken_bond_in_PBE0-D3(BJ)": {"ligand": "Br", "distances_Å": {"Ti–Br": 2.494}, "bond_order": 0.8, "relaxed_force_constant_N_per_m": 114, "ligand's_intrinsic_charge_e": -0.42, "ligand's_Bader_charge_e": -0.6, "electronic_energy_to_part_the_unrelaxed_fragments_kJ_per_mol": 306, "their_relaxation_afterwards_kJ_per_mol": {"the rest": -48, "the ligand": 0}}, "ceilings_on_the_rate": {"method": "A rough ceiling, as no path was searched: the equilibrium constant, times the rate at which the two products would rejoin if every collision of hard spheres 5 Å across did so, and at most kT/h. A barrier to rejoining, a change of spin or the need to line up makes the real rate lower, perhaps by powers of ten. It's the forward rate alone, in the high-pressure limit, so a small molecule at a reactor's pressure can be far slower, and a surface far faster. The rates aren't checked against measurements, and an error of 10 kJ/mol changes one 8-fold at 300 °C. The methods share their entropies, whose error can be tenfold too, and isn't in the spread.", "200 °C": {"log10_of_the_rate_per_s": {"ωB97M-V": -6.2, "PBE0-D3(BJ)": -8.7, "r²SCAN-D4": -11.2, "ωB97M(2)": -12.0, "CCSD(T)": -11.5}, "spread_across_methods_in_powers_of_ten": 5.8, "in_ωB97M-V": {"set_by": "the products' parting", "ΔH_kJ_per_mol": 214, "log10_of_the_prefactor_of_exp(−ΔH/RT)_per_s": 17.5}}, "300 °C": {"log10_of_the_rate_per_s": {"ωB97M-V": -2.1, "PBE0-D3(BJ)": -4.2, "r²SCAN-D4": -6.2, "ωB97M(2)": -6.9, "CCSD(T)": -6.5}, "spread_across_methods_in_powers_of_ten": 4.8, "in_ωB97M-V": {"set_by": "the products' parting", "ΔH_kJ_per_mol": 214, "log10_of_the_prefactor_of_exp(−ΔH/RT)_per_s": 17.4}}, "400 °C": {"log10_of_the_rate_per_s": {"ωB97M-V": 0.8, "PBE0-D3(BJ)": -1.0, "r²SCAN-D4": -2.7, "ωB97M(2)": -3.3, "CCSD(T)": -2.9}, "spread_across_methods_in_powers_of_ten": 4.1, "in_ωB97M-V": {"set_by": "the products' parting", "ΔH_kJ_per_mol": 214, "log10_of_the_prefactor_of_exp(−ΔH/RT)_per_s": 17.4}}}, "species": [{"species": "TiCp2Br2", "name": "dibromobis(cyclopentadienyl)titanium", "formula": "C10H10Br2Ti", "spin": "singlet", "starts_relaxed": {"by the learned potential": 32, "by DFT, until clearly higher": 1}, "in_PBE0-D3(BJ)": {"bonds_to_the_centre": [{"ligand": "Cp", "count": 2, "binds": "by 5 of its 5 possible donor atoms", "distances_Å": {"Ti–C": [2.346, 2.362, 2.376, 2.393, 2.398]}, "sum_of_those_bonds'_orders": 1.4, "ligand's_intrinsic_charge_e": -0.14}, {"ligand": "Br", "count": 2, "distances_Å": {"Ti–Br": 2.494}, "bond_order": 0.8, "relaxed_force_constant_N_per_m": 114, "ligand's_intrinsic_charge_e": -0.42}], "angles_degrees": {"Br–Ti–Br": [96], "Br–Ti–Cp": [105, 107], "Cp–Ti–Cp": [132]}, "centre's_charge_e": {"intrinsic": 1.14, "Bader": 1.82}, "dipole_moment_D": 5.27, "highest_filled_level_eV": -6.59, "orbital_gap_eV": 4.01, "zero_point_energy_kJ_per_mol": 455.2, "entropy_at_298_K_J_per_mol_K": 473, "strongest_harmonic_infrared_bands_[cm⁻¹,km/mol]": [[218, 24], [425, 21], [846, 279], [871, 29], [1045, 20]], "atoms_Å": "Ti 0.000 0.000 0.000; C -2.224 0.210 -0.810; C -1.979 -1.151 -0.582; C -0.953 -1.564 -1.466; C -0.612 -0.460 -2.273; C -1.372 0.639 -1.854; H -2.911 0.833 -0.262; H -2.473 -1.770 0.149; H -0.528 -2.552 -1.537; H 0.147 -0.449 -3.035; H -1.288 1.647 -2.224; C 0.139 -1.974 1.287; C 1.451 -1.515 1.117; C 1.571 -0.273 1.784; C 0.335 0.022 2.375; C -0.568 -1.006 2.042; H -0.265 -2.895 0.900; H 2.225 -1.998 0.544; H 2.444 0.357 1.791; H 0.098 0.911 2.932; H -1.603 -1.057 2.340; Br 2.113 0.442 -1.248; Br -0.436 2.378 0.606"}}, {"species": "TiCp2Br", "name": "bromobis(cyclopentadienyl)titanium", "formula": "C10H10BrTi", "spin": "doublet", "⟨S²⟩_in_ωB97M-V": 0.755, "starts_relaxed": {"by the learned potential": 32, "by DFT, until clearly higher": 2}, "in_PBE0-D3(BJ)": {"bonds_to_the_centre": [{"ligand": "Cp", "count": 2, "binds": "by 5 of its 5 possible donor atoms", "distances_Å": {"Ti–C": [2.342, 2.347, 2.36, 2.362, 2.374]}, "sum_of_those_bonds'_orders": 1.27, "ligand's_intrinsic_charge_e": -0.31}, {"ligand": "Br", "count": 1, "distances_Å": {"Ti–Br": 2.48}, "bond_order": 0.76, "relaxed_force_constant_N_per_m": 129, "ligand's_intrinsic_charge_e": -0.5}], "angles_degrees": {"Br–Ti–Cp": [111], "Cp–Ti–Cp": [138]}, "centre's_charge_e": {"intrinsic": 1.12, "Bader": 1.63}, "centre's_intrinsic_spin_population": 1.05, "dipole_moment_D": 3.8, "highest_filled_level_eV": -5.8, "orbital_gap_eV": 4.01, "zero_point_energy_kJ_per_mol": 448.7, "entropy_at_298_K_J_per_mol_K": 447, "strongest_harmonic_infrared_bands_[cm⁻¹,km/mol]": [[433, 21], [823, 208], [829, 65], [1040, 18], [1047, 26]], "atoms_Å": "Ti 0.000 0.000 0.000; C 2.045 1.094 0.361; C 1.960 0.026 1.280; C 1.977 -1.175 0.539; C 2.056 -0.849 -0.829; C 2.092 0.554 -0.943; H 2.062 2.141 0.615; H 1.910 0.112 2.355; H 1.888 -2.170 0.943; H 2.038 -1.554 -1.645; H 2.142 1.116 -1.863; C -2.210 0.637 -0.539; C -2.038 0.884 0.837; C -1.047 1.873 0.982; C -0.615 2.244 -0.310; C -1.324 1.471 -1.254; H -2.867 -0.103 -0.966; H -2.541 0.364 1.637; H -0.680 2.273 1.915; H 0.134 2.984 -0.541; H -1.220 1.520 -2.327; Br -0.979 -2.278 -0.035"}}, {"species": "Br", "name": "bromine atom", "formula": "Br", "smiles": "[Br]", "spin": "doublet", "⟨S²⟩_in_ωB97M-V": 0.752}], "notes_on_the_results": {"doubts": ["ωB97M-V's reaction energy is 48 kJ/mol below CCSD(T)'s 283 (both electronic), so the main value is unsure."]}, "run_times": ["search over shapes, conformers and spins, with the learned potential OrbMol-v2, 2 runs (22 to 23 atoms): 164 to 176 s each on 4 vCPUs (AMD EPYC).", "PBE0-D3(BJ) relaxations and vibrations, in the DFT code, 2 runs (22 to 23 atoms): 316 to 537 s each on 16 vCPUs (AMD EPYC).", "single points in four functionals, with PBE0's charges and bond orders, in the DFT code, 2 runs (22 to 23 atoms): 227 to 456 s each on 16 vCPUs (AMD EPYC).", "PBE0-D3(BJ) relaxations and vibrations, in the DFT code (1 atoms): 7 s on 4 vCPUs (Intel Xeon).", "single points in four functionals, with PBE0's charges and bond orders, in the DFT code (1 atoms): 12 s on 4 vCPUs (Intel Xeon).", "CCSD(T) in a triple-zeta basis, and MP2 in a quadruple-zeta one, in the DFT code, 2 runs (22 to 23 atoms): 69 to 179 s each on one H200.", "CCSD(T) in a triple-zeta basis, and MP2 in a quadruple-zeta one, in the DFT code (1 atoms): 4 s on 4 vCPUs (AMD EPYC).", "PBE0-D3(BJ) single points of the two unrelaxed fragments, in the DFT code (22 atoms): 40 s on 8 vCPUs (AMD EPYC)."]}